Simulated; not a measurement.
{"material": "amorphous Hf₈₄La₁₆ oxynitride with 49% N", "family": "amorphous high-κ oxides", "design": {"base": "Hf", "second": "La", "second_percent": 16, "third": null, "third_percent": 0, "fourth": null, "fourth_percent": 0, "nitrogen": 49}, "nominal_atomic_percent": {"Hf": 33.04, "La": 6.29, "N": 29.73, "O": 30.94}, "method": "The learned potential PET-MAD-S 1.6 cooled 6 melts of about 102 atoms (starting temperature 4400 to 4500 K) at 97 to 99 K/ps, with its pressure corrected to DFT's, to 45% of their starting temperature, and then to 300 K in a few ps. r²SCAN+rVV10 then relaxed each glass's atoms and volume at 0 K. Springs kept the hot anions from pairing. So fast a quench leaves more disorder than a real glass has, and the composition may really crystallise or unmix. VASP then calculated the cells in r²SCAN+rVV10 at one k-point, without spin. A cell counts as relaxed if no force is over 0.15 eV/Å. A learned potential proposes how the ions follow a strain or a field, and directions in which it slides are pinned. That can leave one cell's modulus a fifth too high. The moduli are Voigt's averages, an upper bound. Neighbours are counted within 1.32 times the cation's usual distance to its three nearest anions, and their means are over the cations. The mean bond length averages each kind of bond's median. The formation energy is from the elements' crystals and molecules, whose runs had their own cutoff and k-meshes, with no correction. The electrons' responses are plain r²SCAN's. The spectrum is of independent electrons on a finer mesh, with the empty bands raised by HSE06's shift. Tauc's line is fitted where α is 30,000 to 200,000 per cm, and no gap is given where it ends well below the cells' lowest transitions. The index is at 633 nm, from ε∞ in a finite field, with that spectrum's dispersion.", "check_against_measurements": {"summary": "Against measurements on dense films and bulk glasses of oxides and oxynitrides, this method's mean error, and its root-mean-square error in a change, were: density 1% low and 5% (45 cases); Young's modulus 18% low and 21% (29 cases); index 1% high and 3% (34 cases); dielectric constant κ 3% low and 37% (76 cases); Tauc gap 13% low and 23% (31 cases, and 1 with no value). Over amorphous materials of all sorts, they were 1% high and 2% for 50 bond lengths, and 1% high and 13% for 53 coordination numbers. No formation energy or thermal conductivity was compared.", "properties": {"density": {"bar": "met", "least_change_taken_as_resolved": "12%"}, "Young's modulus": {"bar": "missed, with an error in a change of 21% (23% among films), against a bar of 11% and 64% for predicting no change", "least_change_taken_as_resolved": "26%"}, "refractive index": {"bar": "missed, with an error in a change of 4.1% among films, against a bar of 3.5% and 19% for predicting no change", "least_change_taken_as_resolved": "7%"}, "dielectric constant κ": {"bar": "missed, with an error in a change of 37% (45% among films), against a bar of 15% and 90% for predicting no change", "least_change_taken_as_resolved": "57%"}, "Tauc gap": {"bar": "missed, with an error in a change of 23%, against a bar of 9% and 39% for predicting no change", "least_change_taken_as_resolved": "26%"}, "mean bond length": {"bar": "missed, with an error in a change of 2.7% among films, against a bar of 2% and 22% for predicting no change", "least_change_taken_as_resolved": "4%"}, "mean coordination number": {"bar": "missed, with an error in a change of 13% (15% among films), against a bar of 10% and 69% for predicting no change", "least_change_taken_as_resolved": "17%"}}}, "density_g_per_cm3": {"mean": 9.264, "standard_error": 0.053, "cells": 6}, "youngs_modulus_gpa": {"mean": 137.893, "standard_error": 4.439, "cells": 6}, "refractive_index": {"mean": 2.462, "standard_error": 0.017, "cells": 4}, "static_dielectric_constant": {"mean": 25.042, "standard_error": 1.475, "cells": 4}, "tauc_gap_ev": {"mean": 3.052, "standard_error": 0.087, "cells": 4}, "mean_coordination": {"mean": 5.921, "standard_error": 0.054, "cells": 6}, "mean_bond_length_angstrom": {"mean": 2.209, "standard_error": 0.005, "cells": 6}, "formation_energy_ev_per_atom": {"mean": -2.707, "standard_error": 0.006, "cells": 6}, "reuss_lower_bound_on_youngs_modulus_gpa": 128.588, "neighbours": {"Hf": {"N": {"number": 3.236, "median_distance_angstrom": 2.141}, "O": {"number": 2.493, "median_distance_angstrom": 2.122}}, "La": {"N": {"number": 2.487, "median_distance_angstrom": 2.604}, "O": {"number": 4.436, "median_distance_angstrom": 2.501}}, "N": {"Hf": {"number": 3.59, "median_distance_angstrom": 2.141}, "La": {"number": 0.53, "median_distance_angstrom": 2.604}}, "O": {"Hf": {"number": 2.663, "median_distance_angstrom": 2.122}, "La": {"number": 0.911, "median_distance_angstrom": 2.501}}}, "spectrum": {"note": "Near and below the gap it includes the defect states that so fast a quench leaves.", "photon_energy_ev": [2.1, 2.6, 3.1, 3.6, 4.1, 4.6, 5.1, 5.6, 6.1], "epsilon_2": [0.0, 0.0, 0.06, 0.641, 1.75, 3.075, 4.216, 5.185, 5.557]}, "notes_on_the_results": {"remarks": ["HSE06's highest filled and lowest empty levels at Γ, which may be a defect's, lie 3.07, 3.10, 2.88, 3.44 eV apart in the cells. It puts the six levels on each side of the gap 0.78 eV further apart, on average, than r²SCAN does.", "Tauc's line is fitted to the cells' mean r²SCAN spectrum of independent electrons, raised by that much, where α is 30,000 to 200,000 cm⁻¹. α first reaches 10,000 cm⁻¹ at 3.30 eV and 100,000 cm⁻¹ at 4.00 eV.", "The cells' own indices are 2.463, 2.496, 2.473, 2.416, and those cells' mean density is 9.335 g/cm³."]}, "run_times": ["melt and quench on the learned potential PET-MAD-S 1.6 (with VASP's single points, to correct its pressure), 6 runs (99 to 104 atoms): 9,704 to 12,654 s each on 4 vCPUs (AMD EPYC).", "r²SCAN+rVV10 relaxation in VASP, 6 runs (99 to 104 atoms): 1,315 to 2,783 s each on 16 vCPUs (AMD EPYC).", "r²SCAN response to a field in VASP, 4 runs (99 to 104 atoms): 1,594 to 4,060 s each on 16 vCPUs (AMD EPYC, Intel Xeon).", "r²SCAN+rVV10 force constants in VASP, 4 runs (99 to 104 atoms): 678 to 1,474 s each on 16 vCPUs (AMD EPYC, Intel Xeon).", "r²SCAN+rVV10 elastic constants in VASP, 6 runs (99 to 104 atoms): 1,087 to 4,432 s each on 16 vCPUs (AMD EPYC, Intel Xeon).", "HSE06 levels in VASP, 4 runs (99 to 104 atoms): 518 to 917 s each on 16 vCPUs (AMD EPYC).", "r²SCAN optical spectrum in VASP, 4 runs (99 to 104 atoms): 1,206 to 1,908 s each on 16 vCPUs (AMD EPYC)."]}